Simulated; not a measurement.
{"formula": "NiI2", "space_group": "R-3m", "property": "one free layer's structure and bands, and the energy to peel it off the crystal", "method": {"name": "r²SCAN+U+rVV10 (U = 2.4 eV on Ni), with HSE06 for the gap that is marked so", "program": "dft", "known_error": "Layers with moments or a Hubbard U are all but untested against measurement, and in our tests of r²SCAN+rVV10 on others its exfoliation energies lay within the wide scatter of measurements for three crystals and 35% under the one measurement for a fourth, the gaps of 11 monolayers were on average a fifth narrower than tunnelling spectra give on a substrate (which itself narrows them), and the ionisation energies of three dichalcogenides were within 0.15 eV of the usual values on a substrate, so that with the narrow gaps their affinities came out 0.4 to 0.6 eV too large, while wide-gap BN's ionisation energy was 1.5 eV too small. Those tests were all without HSE06."}, "notes": ["The layer's gap and levels depend on the Hubbard U, and on the program: in our tests on three such layers, two programs' gaps differed by 0.03 to 0.5 eV.", "The layer's other figures leave out spin–orbit coupling.", "The free layer keeps the order of spins that it has within the crystal, though the crystal as a whole is antiferromagnetic, and no other was tried.", "The shortest contact between the crystal's layers is I–I.", "The layer was relaxed with about 14 Å of vacuum between its images, keeping its symmetry, and wasn't tested for distortions or unstable vibrations. Its cell is converged to about 0.3% by its stress, with any steps made between relaxations in fixed cells.", "The space group and the ground state are the bulk crystal's, as are the sizes of the errors in the later notes, though their warnings about the method hold for the layer too.", "The remaining notes are on the crystal's structure and ground state.", "In our tests on five chlorides and bromides, the gap in r²SCAN with a U was up to 1.5 eV too narrow.", "With spin–orbit coupling a gap in r²SCAN+U+rVV10 is usually too narrow, so it needn't be nearer the real one than the gap without.", "r²SCAN+U+rVV10 can choose the wrong magnetic order, or give one to a crystal that really has none."], "caution": "Some of these results are doubtful; see the notes after them.", "structure": {"free_layer": {"layer_group_in_its_standard_setting": "p-3m1", "cell": {"a": 3.948, "b": 3.948, "gamma": 120.0}, "columns": ["element", "x", "y", "height_Å", "moment_within_its_sphere_μB"], "atoms": [["Ni", 0.0, 0.0, 0.0, 1.53], ["I", 0.3333, 0.6667, -1.554, 0.16], ["I", 0.6667, 0.3333, 1.554, 0.16]], "relaxed_in": "r²SCAN+U+rVV10 (U = 2.4 eV on Ni)"}, "bulk_crystal": {"cell": {"a": 3.948, "c": 19.913}, "sites": [["Ni", "3a", 0, 0, 0], ["I", "6c", 0, 0, 0.2555]], "relaxed_in": "r²SCAN+U+rVV10 (U = 2.4 eV on Ni)", "starting_structure": "a calculated one from the Materials Project"}}, "values": {"exfoliation_energy_meV_per_Å2": 14.9, "exfoliation_energy_meV_per_atom": 67, "layer_band_gap_eV": 1.65, "layer_gap_is_direct": false, "layer_least_direct_gap_within_one_spin_eV": 2.24, "layer_valence_top_at": "a point 0.1 of the way from Γ to M", "layer_conduction_bottom_at": "a point 0.7 of the way from Γ to K", "layer_band_gap_hse06_eV": 2.39, "layer_band_gap_with_spin_orbit_eV": 1.31, "layer_ionisation_energy_eV": 6.06, "layer_electron_affinity_eV": 4.41, "layer_magnetic_order": "ferromagnetic", "layer_net_moment_μB_per_formula_unit": 2.0, "layer_thickness_between_outermost_nuclei_Å": 3.11, "layer_strain_when_freed_percent": 0.0, "layer_spacing_in_the_crystal_Å": 6.64, "shortest_contact_between_layers_Å": 4.21}, "ground_state": {"method": "r²SCAN+U+rVV10", "program": "dft", "energy_above_hull_meV_per_atom": 0, "magnetic_order": "antiferromagnetic"}, "notes_on_the_results": {"notes": ["The edges of the layer's gap belong to opposite spins.", "Where the edges lie is less sure than the gap, since other valleys may come close.", "In HSE06, by the DFT code, at the same positions and without spin–orbit coupling, the layer's gap is 2.39 eV. The crystal's gap in HSE06 is 2.37 eV.", "In the DFT code's r²SCAN+U+rVV10, the layer's gap is 1.31 eV with spin–orbit coupling and 1.65 eV without. The run with the coupling was started with the spins along the layer's normal."]}, "run_times": {"this_property": ["r²SCAN+U+rVV10 single point, 6 runs (spin-polarised): from 9 s (3 atoms, 36 k-points, cell with vacuum) to 32 s (6 atoms, 72 k-points) on 4 vCPUs (AMD EPYC), summing to 1.8 min.", "r²SCAN+U+rVV10 relaxation in a fixed cell (3 atoms, 36 k-points, spin-polarised, cell with vacuum, 3 steps): 11 s on 4 vCPUs (AMD EPYC).", "r²SCAN+U+rVV10 single point with band energies, 7 runs (3 atoms, 36 k-points, spin-polarised, cell with vacuum): from 11 s (bands at 19 k-points) to 24 s (bands at 73 k-points) on 4 vCPUs (AMD EPYC), summing to 2.1 min.", "HSE06 single point with band energies, 2 runs (spin-polarised): 23 s (3 atoms, 36 k-points, bands at 7 k-points, cell with vacuum) and 25 s (6 atoms, 49 k-points, bands at 5 k-points) on 16 vCPUs (AMD EPYC).", "r²SCAN+U+rVV10+SOC single point with band energies (3 atoms, 36 k-points, bands at 19 k-points, cell with vacuum): 99 s on 4 vCPUs (AMD EPYC).", "r²SCAN+U+rVV10+SOC single point with band energies (3 atoms, 36 k-points, with a search for the band edges over many further k-points, cell with vacuum): 45 s on 16 vCPUs (AMD EPYC).", "Together these used 48 vCPU-minutes."]}}